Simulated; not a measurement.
{"formula": "K3CdMn2F9", "space_group": "P-3m1", "property": "magnetic ground state among collinear orders", "method": {"name": "r²SCAN+U (U = 1.7 eV on Mn)", "program": "dft", "known_error": "On oxides and halides with a U in our tests, it told rightly whether a magnet has a net moment or is an antiferromagnet in 158 of 184, missed measured ordered moments by 0.3 μB on average, and gave an order to 10 of 11 that really have none. Its competing phases and elements may have used any of our builds. Put on one zero, their energies agreed within 0.13 meV per atom in nine of ten, but about one magnetic run in fifty ended in another state."}, "notes": ["The moments are spins alone, and a site's is that within a sphere whose radius is about 0.4 of its atom's shortest bond.", "In our tests on five chlorides and bromides, the gap in r²SCAN with a U was up to 1.5 eV too narrow. We have tested no fluoride, whose gap may be several eV too narrow."], "caution": "Some of these results are doubtful; see the notes after them.", "values": {"magnetic_order": "antiferromagnetic", "kind_of_order_is_decided_in_this_method": true, "net_moment_μB_per_formula_unit": 0.0, "site_moments_μB": {"Mn": [4.22, -4.22]}, "list_of_orders": [{"order": "the ground state's order (spins opposed in all of the Mn–Mn pairs at 4.20 Å and all at 6.10 Å)", "energy_meV_per_magnetic_atom": -17.6}, {"order": "spins opposed in all of the Mn–Mn pairs at 4.20 Å and none at 6.10 Å", "energy_meV_per_magnetic_atom": -16.3}, {"order": "spins opposed in 2/3 of the Mn–Mn pairs at 4.20 Å and 2/3 at 6.10 Å", "energy_meV_per_magnetic_atom": -12.8}, {"order": "spins opposed in 2/3 of the Mn–Mn pairs at 4.20 Å and 1/3 at 6.10 Å", "energy_meV_per_magnetic_atom": -12.3}, {"order": "parallel spins", "energy_meV_per_magnetic_atom": 0}]}, "structure": {"cell": {"a": 6.017, "c": 7.381}, "sites": [["K", "1a", 0, 0, 0], ["K", "2d", "1/3", "2/3", 0.3316], ["Cd", "1b", 0, 0, 0.5], ["Mn", "2d", "1/3", "2/3", 0.8397], ["F", "3e", 0.5, 0, 0], ["F", "6i", 0.1709, 0.8291, 0.674]], "relaxed_in": "r²SCAN+U (U = 1.7 eV on Mn)", "starting_structure": "a calculated one from the Alexandria database"}, "ground_state": {"method": "r²SCAN+U", "program": "dft", "energy_above_hull_meV_per_atom": 11}, "notes_on_the_results": {"notes": ["By their coarse meshes of k-points, the list's energies can be several meV off.", "Spins are opposed in all of the Mn–Mn pairs at 4.20 Å and in none at 6.02 Å. The spins form alternating (001) layers, 2.4 to 5.0 Å apart. The pairs that F bridges at over 140° are Mn–F–Mn at 4.20 Å (180°), all opposed.", "This is the lowest state found from eight collinear starts. The list's distances and energies, per Mn, are from rougher runs with fewer k-points, on the structure relaxed from parallel spins. With the full k-points, and relaxed only where that promised a gain, this state lies 17.6 meV per Mn below parallel spins. Relaxing this order promised next to no gain, so its structure is the one to which the parallel start relaxed. The list leaves out further states, from −7.4 up."]}}